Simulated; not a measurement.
{"guest": "Ti", "face": "Pd(100)", "about": "Ti in place of Pd, from the face inwards. That bears on whether it gathers at the face of a growing film of Pd, or is buried in it.", "method": "Plane-wave PAW DFT in VASP 6.6.1, with its usual datasets at 450 eV. rev-vdW-DF2 made the structures, from the proposals of the learned potential PET-MAD. RPBE, BEEF-vdW and r²SCAN+rVV10 are single points on those, with all lengths scaled to each one's own lattice. The face is an ideal one, in a small cell with no other defect, and energies are electronic unless they say otherwise. The slab is Pd48, 9.7 Å thick with its lowest 16 atoms held, in a cell of 0.61 nm² by 23.3 Å. Its k-mesh is 3×3 for structures and 5×5 for energies, which are extrapolated from a Gaussian smearing of 0.2 eV, and have a dipole correction. The slab's runs have no spin, and each state was tested for a magnet from one start in rev-vdW-DF2. Against rev-vdW-DF2's, lengths are +1.8% in RPBE, +1.8% in BEEF-vdW, -0.3% in r²SCAN+rVV10. The guest is counted from solid Ti, and the atom that it replaces from solid Pd.", "search": "One Pd atom was replaced in each of 3 of its planes. At each site, PET-MAD relaxed 32 starts up to 1.5 Å off the site, and DFT the lowest one or two that stayed within 2.4 Å of it and left the other atoms on theirs. Any structure in which whole planes of the film had slid was set aside, even if lower, since these values are for the unfaulted film. The guest may be lower between the atoms, on top of the face, or where a neighbour has filled the site, none of which is sought here, and nor is any barrier.", "known_errors": ["Our check against measurements, mostly quoted ones, had only lone atoms in pure metals, with no halogen and only two on a lattice site. It added the interstitials' zero-point energies. For the deepest H's energy against the enthalpy of solution in the bulk, in 14 cases (H), rev-vdW-DF2 was off by a mean 0.11 eV (24% of their mean size), and by 21% in the changes between them, which met our mark. The first figure is 42% in RPBE, 52% in BEEF-vdW and 23% in r²SCAN+rVV10. For the face's state against the deepest, beside the enthalpy of segregation, in 15 cases (C, S, Si and H), rev-vdW-DF2 was off by a mean 0.29 eV (23% of their mean size), and by 56% in the changes between them, which missed our mark. The first figure is 25% in RPBE, 25% in BEEF-vdW and 30% in r²SCAN+rVV10. Those on a lattice site were off by 0.70 eV (50%) and 0.75 eV (79%), against measurements that we had marked beforehand as weak.", "In random samples, the differences between a case's states and tops moved by a mean 0.01 eV (1% of their mean size) and at most 0.10 eV, in 174 cases, with two more k-points each way in rev-vdW-DF2. Lone atoms' formation energies then moved by a mean 0.01 eV (1% of their mean size) and at most 0.14 eV, in 171 cases. The Bader charges' grid wasn't tested.", "Our DFT code, a second code with its own datasets, differed on the energies between states and tops by a mean 0.02 eV (1% of their mean size) and at most 0.14 eV, in 122 cases, and in r²SCAN+rVV10 by a mean 0.02 eV (1% of their mean size) and at most 0.15 eV, in 122 cases. It didn't repeat the formation energies.", "On lattice sites, a larger slab moved those differences in rev-vdW-DF2 by a mean 0.11 eV (13% of their mean size) and at most 0.53 eV, in 18 cases, and the formation energies by a mean 0.09 eV (5% of their mean size) and at most 0.59 eV, in 20 cases.", "Between the atoms, a larger slab moved those differences in rev-vdW-DF2 by a mean 0.08 eV (4% of their mean size) and at most 0.37 eV, in 9 cases, and the formation energies by a mean 0.05 eV (4% of their mean size) and at most 0.20 eV, in 9 cases.", "With three times the starts, on the same potential, 1 of 119 states and 1 of 15 tops were new or over 0.05 eV lower."], "sites": [{"site_under_the_outermost_atoms_Å": 0.0, "the_guest_lies": "in the site", "formation_energy_eV": {"rev-vdW-DF2": -2.63, "RPBE": -2.43, "BEEF-vdW": -2.41, "r²SCAN+rVV10": -2.71, "range": "0.30 eV, 12% of their mean size", "signs": "agree"}, "energy_over_that_at_3.9_Å_eV": {"rev-vdW-DF2": 0.73, "RPBE": 0.79, "BEEF-vdW": 0.75, "r²SCAN+rVV10": 0.79, "range": "0.06 eV, 8% of their mean size", "signs": "agree"}, "in_rev-vdW-DF2": {"move_off_the_site_Å": 0.21, "height_over_the_clean_face's_outermost_atoms_Å": -0.21, "nearest_neighbours_Å": {"Pd": [2.58, 2.59, 2.59, 2.59, 2.64, 2.65, 2.65, 2.65]}, "bader_charge_e": 1.38, "largest_move_of_a_film_atom_Å": 0.14, "it_and_its_neighbours_Å": "Ti 0.00 0.00 -0.21; Pd 0.00 -1.94 -1.92; Pd 0.00 1.94 -1.92; Pd 1.94 0.00 -1.92; Pd -1.94 0.00 -1.92; Pd 1.86 -1.86 0.05; Pd -1.86 -1.86 0.05; Pd 1.86 1.86 0.05; Pd -1.86 1.86 0.05"}}, {"site_under_the_outermost_atoms_Å": 1.9, "the_guest_lies": "in the site", "formation_energy_eV": {"rev-vdW-DF2": -3.54, "RPBE": -3.39, "BEEF-vdW": -3.3, "r²SCAN+rVV10": -3.68, "range": "0.38 eV, 11% of their mean size", "signs": "agree"}, "energy_over_that_at_3.9_Å_eV": {"rev-vdW-DF2": -0.18, "RPBE": -0.17, "BEEF-vdW": -0.14, "r²SCAN+rVV10": -0.18, "range": "0.04 eV, 24% of their mean size", "signs": "agree"}, "in_rev-vdW-DF2": {"move_off_the_site_Å": 0.08, "height_over_the_clean_face's_outermost_atoms_Å": -1.85, "nearest_neighbours_Å": {"Pd": [2.66, 2.66, 2.66, 2.66, 2.72, 2.72, 2.72, 2.72, 2.78, 2.78, 2.78, 2.78]}, "bader_charge_e": 1.49, "largest_move_of_a_film_atom_Å": 0.04, "it_and_its_neighbours_Å": "Ti 0.00 0.00 -1.85; Pd -1.92 0.00 -0.01; Pd 0.00 1.92 -0.01; Pd 1.92 0.00 -0.01; Pd 0.00 -1.92 -0.01; Pd -1.92 1.92 -1.93; Pd -1.92 -1.93 -1.93; Pd 1.93 1.92 -1.93; Pd 1.92 -1.92 -1.93; Pd 0.00 1.92 -3.85; Pd -1.92 0.00 -3.85; Pd 1.92 0.00 -3.85; Pd 0.00 -1.92 -3.85"}}, {"site_under_the_outermost_atoms_Å": 3.9, "the_guest_lies": "in the site", "formation_energy_eV": {"rev-vdW-DF2": -3.36, "RPBE": -3.22, "BEEF-vdW": -3.16, "r²SCAN+rVV10": -3.5, "range": "0.34 eV, 10% of their mean size", "signs": "agree"}, "in_rev-vdW-DF2": {"move_off_the_site_Å": 0.01, "height_over_the_clean_face's_outermost_atoms_Å": -3.87, "nearest_neighbours_Å": {"Pd": [2.71, 2.71, 2.71, 2.71, 2.72, 2.72, 2.72, 2.72, 2.74, 2.74, 2.74, 2.74]}, "bader_charge_e": 1.47, "largest_move_of_a_film_atom_Å": 0.05, "it_and_its_neighbours_Å": "Ti 0.00 0.00 -3.87; Pd -1.93 0.00 -1.96; Pd 1.93 0.00 -1.96; Pd 0.00 1.93 -1.96; Pd 0.00 -1.93 -1.96; Pd -1.92 1.92 -3.89; Pd 1.92 1.92 -3.89; Pd -1.92 -1.92 -3.89; Pd 1.92 -1.92 -3.89; Pd 1.93 0.00 -5.82; Pd -1.93 0.00 -5.82; Pd 0.00 -1.93 -5.82; Pd 0.00 1.93 -5.82"}}], "run_times": ["rev-vdW-DF2 single points on a crystal at several volumes in VASP, 2 runs (1 to 2 atoms): 374 to 539 s each on 16 vCPUs (AMD EPYC).", "RPBE single points on a crystal at several volumes in VASP, 2 runs (1 to 2 atoms): 25 to 63 s each on 16 vCPUs (AMD EPYC).", "BEEF-vdW single points on a crystal at several volumes in VASP, 2 runs (1 to 2 atoms): 225 to 542 s each on 16 vCPUs (AMD EPYC, Intel Xeon).", "r²SCAN+rVV10 single points on a crystal at several volumes in VASP, 2 runs (1 to 2 atoms): 84 to 160 s each on 16 vCPUs (AMD EPYC).", "a search with the learned potential PET-MAD, 4 runs (48 atoms): 46 to 65 s each on 16 vCPUs (AMD EPYC).", "rev-vdW-DF2 relaxation of a slab in VASP, with the learned potential PET-MAD choosing the steps, 5 runs (48 atoms): 507 to 913 s each on 16 vCPUs (AMD EPYC).", "rev-vdW-DF2 single point on a slab in VASP, with Bader's charges by critic2, 4 runs (48 atoms): 614 to 807 s each on 16 vCPUs (AMD EPYC).", "RPBE, BEEF-vdW and r²SCAN+rVV10 single points on a slab in VASP, 4 runs (48 atoms): 1,604 to 3,630 s each on 16 vCPUs (AMD EPYC).", "rev-vdW-DF2 test for spin in VASP, 4 runs (48 atoms): 987 to 2,294 s each on 16 vCPUs (AMD EPYC, Intel Xeon)."]}